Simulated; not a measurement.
{"formula": "YWN3", "space_group": "Pmc2_1", "property": "dielectric response", "method": {"name": "r²SCAN perturbation theory, at 0 K", "program": "dft"}, "notes": ["The indices and the reflectance, at normal incidence, hold well below the gap and above the vibrations, and the polarisability is by Clausius and Mossotti's relation. A single permittivity is a mean over directions, and the single index and the reflectance follow from the mean electronic permittivity. The principal indices are listed lowest first, and the birefringence is their spread.", "Tensors have x along a and y in the plane of a and b, and a Born tensor is that of the atom at its site's listed position, with a row for each direction of the field. An element's sites are numbered in the structure's order.", "The listed frequencies are harmonic, at Γ and transverse, with each degenerate set given once. Stability away from Γ wasn't calculated.", "The static permittivity is for a cell that keeps its shape, so it leaves out any part from a piezoelectric strain.", "The values leave out spin–orbit coupling.", "The remaining notes are on the crystal's structure and ground state.", "The gap in r²SCAN is typically 20 to 30% too narrow, by our tests.", "With spin–orbit coupling a gap in r²SCAN is usually too narrow, so it needn't be nearer the real one than the gap without."], "caution": "Some of these results are doubtful; see the notes after them.", "values": {"static_permittivity": 23.0, "electronic_permittivity": 8.17, "ionic_permittivity": 14.9, "refractive_index": 2.86, "principal_refractive_indices": [2.694, 2.93, 2.945], "birefringence": 0.251, "reflectance_below_the_gap": 0.232, "electronic_polarisability_Å3_per_formula_unit": 10.9, "static_permittivity_tensor": [[25.3, 0, 0], [0, 28.1, 0], [0, 0, 15.7]], "electronic_permittivity_tensor": [[8.67, 0, 0], [0, 8.58, 0], [0, 0, 7.26]], "born_charges_e": [{"site": "Y", "mean": 3.98, "tensor": [[3.45, 0, 0], [0, 4.57, 0.19], [0, 0.56, 3.92]]}, {"site": "W", "mean": 6.09, "tensor": [[7.6, 0, 0], [0, 6.16, -1.46], [0, -0.24, 4.51]]}, {"site": "N1", "mean": -3.8, "tensor": [[-6.42, 0, 0], [0, -2.26, 0.03], [0, -0.48, -2.72]]}, {"site": "N2", "mean": -3.28, "tensor": [[-2.8, 0, 0], [0, -3.83, 1.64], [0, 1.28, -3.21]]}, {"site": "N3", "mean": -2.99, "tensor": [[-1.83, 0, 0], [0, -4.64, 1.56], [0, 0.96, -2.5]]}], "infrared_active_frequencies_cm-1": [89, 121, 153, 174, 197, 213, 232, 258, 287, 321, 351, 413, 414, 461, 467, 553, 603, 734, 748, 771, 881, 945], "permittivity_that_each_adds": [0.0, 1.86, 0.3, 0.7, 1.34, 0.1, 0.45, 0.0, 0.12, 3.46, 0.73, 0.7, 1.81, 0.1, 0.18, 0.9, 0.03, 1.07, 0.71, 0.03, 0.15, 0.11], "other_optical_frequencies_cm-1": [114, 132, 337, 390, 715], "highest_polar_longitudinal_frequency_cm-1": 982}, "structure": {"cell": {"a": 3.576, "b": 5.96, "c": 6.075}, "sites": [["Y", "2a", 0, 0.1538, 0], ["W", "2b", 0.5, 0.3088, 0.4706], ["N", "2a", 0, 0.2293, 0.373], ["N", "2b", 0.5, 0.1043, 0.7016], ["N", "2b", 0.5, 0.4162, 0.0949]], "relaxed_in": "r²SCAN", "starting_structure": "a calculated one from the Materials Project"}, "ground_state": {"method": "r²SCAN", "program": "dft", "energy_above_hull_meV_per_atom": 37, "magnetic_order": "none"}, "notes_on_the_results": {"notes": ["The k-mesh may be coarse for the vibrations. It wasn't refined further, since a small error in their forces would change the static permittivity by under 4%.", "Of the 14.9 that the ions add to the mean permittivity, 3.46 comes from the vibration at 321 cm⁻¹ (kinetic energy 93% N), 1.86 from that at 121 cm⁻¹ (68% W and 25% Y) and 1.81 from that at 414 cm⁻¹ (88% N and 12% W). The polar vibrations' mean frequency, weighted by what each adds and taken over inverse squares, is 234 cm⁻¹.", "The lowest optical vibration's kinetic energy is 55% W and 39% Y, and the highest one's 96% N.", "The remaining notes are on the crystal's structure and ground state.", "The crystal lies 37 meV per atom above another structure of this formula, one from our own calculations in space group Pnma."], "on_the_method": {"known_error": "In our tests against measurements, in r²SCAN, electronic permittivities over 5, in transition metals' compounds, were typically 16% too high (12 crystals), and static ones from 20 to 40 were 16% off (20, mostly measured at room temperature)."}}, "run_times": {"this_property": ["r²SCAN DFPT Γ-point phonons, permittivity and Born charges with their ground state (10 atoms, 128 k-points, further k-points of its own for the field's response): 43 s on 16 vCPUs (Intel Xeon)."]}}